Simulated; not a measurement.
{"formula": "Cs2TcCl6", "space_group": "Fm-3m", "property": "magnetocrystalline anisotropy and orbital moments", "method": {"name": "r²SCAN with spin–orbit coupling, in the projected form, by second variation", "program": "dft", "known_error": "On insulators with first-row d³ or high-spin d⁵ ions in our tests, it missed the measured anisotropy by up to 0.35 meV per magnetic atom. On eight of those in the DFT code, second variation missed by up to 0.13 meV, which was half of that crystal's measured value, and gave the wrong sign for one with a tiny anisotropy. r²SCAN has no unique form for spins that can tilt. On 60 random magnets with small cells, in the DFT code but with older PAW data and coarser k-meshes, the spin–orbit part in its multicollinear form, which we trust less, differed from the projected form's by a median of 21%, and had the other sign for 6. In the projected form, second variation came within 10% of self-consistent runs for 56 of the 58 of those that had both."}, "notes": ["With 4d and 5d ions we have set three insulators against measurements, whose sizes are uncertain by a factor of two or three. For SrRu₂O₆ and NaOsO₃ r²SCAN gave the measured easy axis, but a smaller size, by up to about five times, or fifteen with canting left out. For (NH₄)₂ReF₆, with rubidium standing in for its ammonium, it gave about twice the size that a powder's susceptibility suggests, and the other sign.", "The anisotropy is for 0 K, and includes the dipolar energy. We haven't tested the orbital moments against measurements.", "The remaining notes are on the crystal's structure and ground state.", "Without a U, the gap in r²SCAN+rVV10 of a compound with moments on an open d shell can be several times too narrow.", "r²SCAN+rVV10 can choose the wrong magnetic order, or give one to a crystal that really has none."], "values": {"anisotropy_constant_MJ_per_m3": 0.0055, "anisotropy_energy_meV_per_magnetic_atom": 0.0091, "easy_axis": "c", "direction_is_clear_of_the_known_error": false, "orbital_moments_μB": {"spins along c": {"Tc": -0.019, "Cl": 0.004}, "spins along a": {"Tc": -0.019, "Cl": 0.004}}}, "structure": {"cell": {"a": 10.16}, "sites": [["Cs", "8c", 0.25, 0.25, 0.25], ["Tc", "4a", 0, 0, 0], ["Cl", "24e", 0.2331, 0, 0]], "relaxed_in": "r²SCAN+rVV10", "starting_structure": "a calculated one from the Materials Project"}, "ground_state": {"method": "r²SCAN+rVV10", "program": "dft", "energy_above_hull_meV_per_atom": 0, "magnetic_order": "antiferromagnetic"}, "notes_on_the_results": {"notes": ["In the calculated order, spins are opposed in 2/3 of the Tc–Tc pairs at 7.18 Å and in none at 10.16 Å. The real crystal's pattern can be another.", "Spin–orbit coupling is added to the collinear state by second variation. In r²SCAN the spin moments within atomic spheres are Tc ±2.07, Cl ±0.05 μB. Without spin–orbit coupling, and on a rough k-mesh, the gap is about 2.1 eV.", "The easy axis comes out as c. Spins at right angles to it, along a, cost 0.0091 meV per magnetic atom more, so K = 0.0055 MJ/m³. K is less than semilocal functionals usually miss by in an insulator, so which direction is easier isn't settled. The order has less symmetry than the crystal, and this is for the domain whose spins are reversed by the shortest step along [011] and kept by that along [110].", "In meV per magnetic atom, the energy along a less that along c is made of +0.0151 from spin–orbit coupling in second variation and −0.0060 from the dipolar fields between the atoms (without a sample's shape). Half the change in each element's spin–orbit energy is Cs +0.0021, Tc +0.0124, Cl +0.0001. That splits what two elements cause together equally between them, and would add up to the first part if second order were exact.", "Orbital moments are means over a site's atoms, projected on orthogonalised (Löwdin) atomic orbitals, in second variation, and positive where parallel to the atom's spin.", "The dipolar part is summed over the spin density of the run without spin–orbit coupling. It leaves out each atom's field on itself, taking an atom to be all the points that lie nearest to it.", "In its projected form, r²SCAN sees the spin density only along the direction that is being tested, so a tilt of the spins away from that direction has no exchange field.", "The finest k-mesh has 256 points, with a smearing of 0.05 eV. The directions are compared by their free energies at that smearing. The PAW data and the cutoff, of 528 eV, are the defaults of the DFT code."]}, "run_times": {"this_property": ["r²SCAN single point (18 atoms, 32 k-points, spin-polarised): 17 s on 4 vCPUs (Intel Xeon).", "NumPy and SciPy, dipolar sum over the spin density: 14 s on 4 vCPUs (Intel Xeon).", "r²SCAN single point with force-theorem magnetic anisotropy, continued from the converged state, 2 runs (18 atoms, 32 k-points, spin-polarised): 78 s and 2.1 min (256-point k-mesh for the non-self-consistent bands) on 4 vCPUs (Intel Xeon).", "Together these used 16 vCPU-minutes."]}}